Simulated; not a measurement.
{"series": "Ta(CH3)3Cl2* → Ta(CH3)3Cl* + Cl*, on the clean faces of conductors", "what_changes": "the face", "about": "These values are gathered from the members' own records, and the series may have further members that aren't given here. A pair of members is compared in the methods that have both. The methods disagree on it if two put it in opposite orders, each by more than any stated margin, and it's otherwise too close to tell if one is within that margin. Signs are counted likewise. A percentage is null where the mean size is within the margin. Agreement between methods doesn't show that they're right.", "quantities": [{"quantity": "the reaction's energy, in eV", "methods_and_checks": ["Plane-wave PAW DFT. rev-vdW-DF2 made the structures and vibrations, from starts that learned potentials proposed, and r²SCAN+rVV10, optB88-vdW and RPBE are single points on those structures. optB88-vdW is close kin to rev-vdW-DF2, so their agreement shows little, and RPBE has no dispersion, so it binds large fragments too weakly. A star marks what is adsorbed. Each fragment is alone in its cell on a clean face, where a film that grows is crowded and rough. Energies are electronic, with no zero-point energy unless they say so. Against 9 binding energies of H, O and small molecules on Ru, Rh and Ir, derived from measurements, the mean absolute error was 0.33 eV (29% of the mean size) in rev-vdW-DF2, 0.49 (43%) in r²SCAN+rVV10, 0.33 (29%) in optB88-vdW and 0.29 (25%) in RPBE. In rev-vdW-DF2, all of them were too strong. RPBE's error is mostly that of NH₃ and two alkanes, which it binds too weakly or not at all. In rev-vdW-DF2, 7 differences between them of over 0.2 eV (0.61 on average) were 25% off, and 100% had the right sign. So rev-vdW-DF2 missed our pass mark (0.2 eV and 25%, with differences under 50% off and 85% right in sign). Trends between faces are barely tested. No measured case had a halogen, a precursor or a large ligand, or was on Mo or a compound. In all 26 whole reactions that were checked against tabulated enthalpies (of metal halides, carbonyls and RuO₄), all four methods put the way from the gaseous precursor to the film too far uphill, by a mean 1.6 to 1.9 eV a molecule (47% to 57% of the mean size). Their spread doesn't show this error, and how it's shared among the steps is unknown."], "members": [{"member": "Al₃Ta(110)", "note": "Ta(CH3)3Cl2* is taken as it lands from the gas, with no full bond from its Ta to the slab. A form with one may be much lower, and may be the one in which it lands on another face. ", "rev-vdW-DF2": -1.81, "r²SCAN+rVV10": -1.84, "optB88-vdW": -1.64, "RPBE": -1.04}, {"member": "TaSi₂(10-12)", "rev-vdW-DF2": -0.13, "r²SCAN+rVV10": -0.23, "optB88-vdW": -0.11, "RPBE": -0.59}, {"member": "ε-TaN(10-11)", "rev-vdW-DF2": -1.34, "r²SCAN+rVV10": -1.46, "optB88-vdW": -1.36, "RPBE": -1.46}], "agreement": {"margin": 0.05, "all methods but RPBE": {"on_each_member's_sign": {"agree": 3, "disagree": 0}, "on_each_pair's_order": {"agree": 3, "disagree": 0}}, "all methods": {"on_each_member's_sign": {"agree": 3, "disagree": 0}, "on_each_pair's_order": {"agree": 2, "disagree": 1}}, "r²SCAN+rVV10 against rev-vdW-DF2": {"on_each_member's_sign": {"agree": 3, "disagree": 0}, "on_each_pair's_order": {"agree": 3, "disagree": 0}, "mean_difference": -0.0833, "mean_absolute_difference_as_percent_of_the_mean_size": 7.6, "mean_absolute_difference_in_changes_between_members_as_percent_of_their_mean_size": 5.4}, "optB88-vdW against rev-vdW-DF2": {"on_each_member's_sign": {"agree": 3, "disagree": 0}, "on_each_pair's_order": {"agree": 3, "disagree": 0}, "mean_difference": 0.0567, "mean_absolute_difference_as_percent_of_the_mean_size": 6.4, "mean_absolute_difference_in_changes_between_members_as_percent_of_their_mean_size": 11.3}, "RPBE against rev-vdW-DF2": {"on_each_member's_sign": {"agree": 3, "disagree": 0}, "on_each_pair's_order": {"agree": 2, "disagree": 1}, "mean_difference": 0.0633, "mean_absolute_difference_as_percent_of_the_mean_size": 41.2, "mean_absolute_difference_in_changes_between_members_as_percent_of_their_mean_size": 73.2}}}, {"quantity": "the barrier, as the rise from the reactants to the highest of them, the top and the products, in eV", "methods_and_checks": ["Plane-wave PAW DFT. rev-vdW-DF2 made the structures and vibrations, from starts that learned potentials proposed, and r²SCAN+rVV10, optB88-vdW and RPBE are single points on those structures. optB88-vdW is close kin to rev-vdW-DF2, so their agreement shows little, and RPBE has no dispersion, so it binds large fragments too weakly. A star marks what is adsorbed. Each fragment is alone in its cell on a clean face, where a film that grows is crowded and rough. Energies are electronic, with no zero-point energy unless they say so. Against 15 barriers of small molecules on Ru, Rh, Ir and NiAl, derived from measurements (three are those of functionals that match molecular beams, one of them RPBE), the mean absolute error was 0.41 eV (46% of the mean size) in rev-vdW-DF2, 0.50 (55%) in r²SCAN+rVV10, 0.35 (39%) in optB88-vdW and 0.16 (18%) in RPBE. On average rev-vdW-DF2 put the 7 from the gas 0.56 eV (77%) too low, the 5 splittings on the surface 0.29 eV (31%) too low and the 3 recombinations 0.28 eV (22%) too high. In rev-vdW-DF2, 29 differences between them of over 0.2 eV (0.87 on average) were 58% off, and 86% had the right sign. So rev-vdW-DF2 missed our pass mark (0.2 eV and 25%, with differences under 50% off and 85% right in sign). RPBE met it. Trends between faces are barely tested. No measured case had a halogen, a precursor or a large ligand, or was on Mo or a silicide. In all 26 whole reactions that were checked against tabulated enthalpies (of metal halides, carbonyls and RuO₄), all four methods put the way from the gaseous precursor to the film too far uphill, by a mean 1.6 to 1.9 eV a molecule (47% to 57% of the mean size). Their spread doesn't show this error, and how it's shared among the steps is unknown."], "members": [{"member": "Al₃Ta(110)", "note": "Ta(CH3)3Cl2* is taken as it lands from the gas, with no full bond from its Ta to the slab. A form with one may be much lower, and may be the one in which it lands on another face. ", "rev-vdW-DF2": 0.26, "r²SCAN+rVV10": 0.36, "optB88-vdW": 0.23, "RPBE": 0.6}, {"member": "TaSi₂(10-12)", "rev-vdW-DF2": 0.24, "r²SCAN+rVV10": 0.24, "optB88-vdW": 0.24, "RPBE": 0.22}, {"member": "ε-TaN(10-11)", "note": "On PET-MAD the molecule broke as it landed in 36 of 112 tries, so it probably also has a faster way to split than this one.", "rev-vdW-DF2": 0.24, "r²SCAN+rVV10": 0.23, "optB88-vdW": 0.21, "RPBE": 0.2}], "agreement": {"margin": 0.05, "all methods but RPBE": {"on_each_member's_sign": {"agree": 3, "disagree": 0}, "on_each_pair's_order": {"agree": 0, "disagree": 0, "too_close_to_tell": 3}}, "all methods": {"on_each_member's_sign": {"agree": 3, "disagree": 0}, "on_each_pair's_order": {"agree": 0, "disagree": 0, "too_close_to_tell": 3}}, "r²SCAN+rVV10 against rev-vdW-DF2": {"on_each_member's_sign": {"agree": 3, "disagree": 0}, "on_each_pair's_order": {"agree": 0, "disagree": 0, "too_close_to_tell": 3}, "mean_difference": 0.03, "mean_absolute_difference_as_percent_of_the_mean_size": 14.9, "mean_absolute_difference_in_changes_between_members_as_percent_of_their_mean_size": null}, "optB88-vdW against rev-vdW-DF2": {"on_each_member's_sign": {"agree": 3, "disagree": 0}, "on_each_pair's_order": {"agree": 0, "disagree": 0, "too_close_to_tell": 3}, "mean_difference": -0.02, "mean_absolute_difference_as_percent_of_the_mean_size": 8.1, "mean_absolute_difference_in_changes_between_members_as_percent_of_their_mean_size": null}, "RPBE against rev-vdW-DF2": {"on_each_member's_sign": {"agree": 3, "disagree": 0}, "on_each_pair's_order": {"agree": 0, "disagree": 0, "too_close_to_tell": 3}, "mean_difference": 0.0933, "mean_absolute_difference_as_percent_of_the_mean_size": 54.1, "mean_absolute_difference_in_changes_between_members_as_percent_of_their_mean_size": null}}}]}